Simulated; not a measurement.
{"formula": "Sr3Mg9Ag2", "space_group": "Immm", "property": "relaxed structure and formation energy", "method": {"name": "r²SCAN", "program": "dft", "known_error": "On alloys and other crystals with few anions or none in our tests, it missed measured formation enthalpies by 0.05 eV per atom and volumes by 1.5% on average. Its competing phases and elements may have used any of our builds. Put on one zero, their energies agreed within 0.13 meV per atom in nine of ten, but about one magnetic run in fifty ended in another state."}, "notes": ["The hull is built from a list of measured and predicted phases of these elements, in the same method. Most of those were relaxed by a learned potential and then loosely by DFT, which in a few left the potential's cell as it was.", "In our tests the cohesive energies of 22 transition metals missed by 0.4 eV per atom on average, and a compound carries its elements' errors in proportion.", "The states at the Fermi level are averaged over about 0.1 eV.", "A label such as Sr1 counts that element's sites, in the structure's order.", "The formation energy is relative to fcc Sr (ferromagnetic in r²SCAN, unlike the real metal; the moments lower that metal by about 8 meV per Sr atom), hcp Mg and fcc Ag.", "Our list of phases has no other structure of this formula, so none was compared."], "values": {"formation_energy_eV_per_atom": -0.058, "energy_above_hull_meV_per_atom": 92, "cohesive_energy_eV_per_atom": 1.95, "band_gap_eV": 0.0, "states_at_fermi_level_per_eV_per_atom": 0.6, "unenhanced_sommerfeld_coefficient_mJ_per_K2_per_mol_of_atoms": 1.41, "density_g_per_cm3": 2.98, "volume_Å3_per_atom": 27.72, "magnetic_order": "none", "dimensions_of_bonding": 3, "is_polar": false, "nearest_neighbours_Å": {"Mg–Ag": 2.86, "Mg–Mg": 2.92, "Sr–Mg": 3.47, "Sr–Ag": 3.51}, "neighbours": {"Sr1": "12 Mg (4 at 3.47 and 8 at 3.83 Å), 4 Ag at 4.05 Å and 2 Sr at 4.41 Å", "Sr2": "2 Ag at 3.51 Å, 14 Mg at 3.60 to 4.18 Å and 1 Sr at 4.41 Å", "Mg1": "4 Mg at 2.92 Å, 4 Ag at 3.43 Å and 4 Sr at 3.61 Å", "Mg2": "5 Mg at 2.92 to 3.18 Å, 2 Ag at 2.96 Å and 3 Sr (1 at 3.47 and 2 at 3.64 Å)", "Mg3": "1 Ag at 2.86 Å, 4 Mg (2 at 3.00, 1 at 3.14 and 1 at 3.27 Å) and 5 Sr (2 at 3.60, 2 at 3.83 and 1 at 3.91 Å)", "Ag": "8 Mg (2 at 2.86, 4 at 2.96 and 2 at 3.43 Å) and 4 Sr (2 at 3.51 and 2 at 4.05 Å)"}, "lowest_mixture_of_other_formulas": [{"formula": "SrMg4Ag2", "space_group": "P4_2/mnm", "share_of_atoms": 0.5, "formation_energy_eV_per_atom": -0.2, "structure_is_from": "Alexandria"}, {"formula": "SrMg2", "space_group": "P6_3/mmc", "share_of_atoms": 0.312, "formation_energy_eV_per_atom": -0.111, "structure_is_from": "the Materials Project"}, {"formula": "Sr6Mg23", "space_group": "Fm-3m", "share_of_atoms": 0.188, "formation_energy_eV_per_atom": -0.082, "structure_is_from": "the Materials Project"}], "energy_above_that_mixture_meV_per_atom": 92}, "structure": {"cell": {"a": 4.995, "b": 11.067, "c": 14.039}, "sites": [["Sr", "2a", 0, 0, 0], ["Sr", "4i", 0, 0, 0.3141], ["Mg", "2d", 0.5, 0, 0.5], ["Mg", "8l", 0, 0.2789, 0.1132], ["Mg", "8l", 0, 0.3524, 0.3292], ["Ag", "4h", 0, 0.2123, 0.5]], "relaxed_in": "r²SCAN", "before_relaxation": {"source": "a calculated one from the Alexandria database", "space_group": "Immm", "cell": {"a": 5.013, "b": 11.094, "c": 14.038}, "sites": [["Sr", "2a", 0, 0, 0], ["Sr", "4i", 0, 0, 0.3099], ["Mg", "2d", 0.5, 0, 0.5], ["Mg", "8l", 0, 0.28, 0.1181], ["Mg", "8l", 0, 0.356, 0.3343], ["Ag", "4h", 0, 0.2023, 0.5]]}}, "notes_on_the_results": {"notes": ["DFT reaches this structure both by itself and after a learned potential has taken the relaxation's first steps. No distortion of lower symmetry was looked for, except any that an order of spins or orbitals brings, so the crystal may be unstable against one.", "No moments survive from a start with parallel spins. The first, coarse run had moments, which died in the relaxation."]}, "run_times": {"relaxation_and_ground_state": ["The learned potential PET-MAD, first guess at the structure, which DFT may not use (14 atoms): 12 s on 4 vCPUs (AMD EPYC).", "r²SCAN single point, 4 runs (14 atoms): from 15 s (96 k-points, light settings) to 33 s (24 k-points, spin-polarised) on 4 vCPUs (AMD EPYC), summing to 95 s.", "r²SCAN single point, 4 runs (14 atoms): from 8 s (96 k-points, spin-polarised, light settings) to 12 s (288 k-points) on 16 vCPUs (AMD EPYC), summing to 40 s.", "r²SCAN relaxation, 6 runs (14 atoms): from 10 s (40 k-points, 4 steps) to 37 s (288 k-points, 5 steps) on 16 vCPUs, summing to 2.1 min.", "r²SCAN single point with band energies (14 atoms, 135 k-points, bands at 114 k-points): 14 s on 16 vCPUs (AMD EPYC).", "Together these used 56 vCPU-minutes."]}}